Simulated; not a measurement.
{"series": "Core levels of the products of the adsorption of compounds of Mo on bare RuAl(110)", "what_changes": "the ligands", "about": "These values are gathered from the members' own records, and the series may have further members that aren't given here. A pair of members is compared in the methods that have both. The methods disagree on it if two put it in opposite orders, each by more than any stated margin, and it's otherwise too close to tell if one is within that margin. Signs are counted likewise. A percentage is null where the mean size is within the margin. Agreement between methods doesn't show that they're right.", "quantities": [{"quantity": "Mo 3d5/2 binding energy from the Fermi level, in eV", "methods_and_checks": ["Plane-wave PAW DFT in VASP 6.6.1, as the difference of total energies with and without a core hole, corrected on a surface for the hole's periodic images. Each functional takes the same structure, which r²SCAN+rVV10 in our DFT code relaxed, mostly from a learned potential's proposal. Each element's binding energies are tied to one measured line, so the functionals' agreement on their size shows little, and it's their changes between members that test them. The runs have a frozen core, and on our test molecules r²SCAN's 2p shifts of Al, Si, P and S were on average 6 to 7% larger than all-electron PySCF's, by up to 0.6 eV, and some metals' were off by as large a share or more. A small shift whose initial- and final-state parts nearly cancel can be off by a larger one. A member with unlike atoms of an element gives the sort that its note names. Unless the quantity names an element, that atom can be of another element from one member to the next, as the one that binds comes first. Outside metals each face has its own zero, its vacuum level, so a change of binding energy between faces includes that of their potentials, and spectra wouldn't show it as it stands. Members can differ in their site and coverage, and their own records have the known errors."], "members": [{"member": "MoO2Cl2", "note": "3d5/2 of Mo in Cl2MoO2, bonded to 2 O and 2 Cl, and to 2 Ru of the surface; its sort is unchecked against measurements", "r²SCAN": 229.34, "RPBE": 229.21, "PBEsol": 229.19}, {"member": "MoOCl4", "note": "3d5/2 of Mo in Cl3MoO, bonded to O and 3 Cl, and to 2 Ru of the surface; its sort is unchecked against measurements", "r²SCAN": 229.25, "RPBE": 229.12, "PBEsol": 229.1}, {"member": "MoCl5", "note": "3d5/2 of Mo in Cl4Mo, bonded to 4 Cl, and to 2 Ru and Al of the surface; its own record has a doubt; its sort is unchecked against measurements", "r²SCAN": 228.44, "RPBE": 228.32, "PBEsol": 228.3}, {"member": "MoF6", "note": "3d5/2 of Mo in F5Mo, bonded to 5 F, and to Ru of the surface; its sort is unchecked against measurements", "r²SCAN": 230.05, "RPBE": 229.91, "PBEsol": 229.92}, {"member": "Mo(CO)6", "note": "", "r²SCAN": 227.47, "RPBE": 227.51, "PBEsol": 227.48}], "agreement": {"margin": 0.1, "all methods": {"on_each_member's_sign": {"agree": 5, "disagree": 0}, "on_each_pair's_order": {"agree": 9, "disagree": 0, "too_close_to_tell": 1}}, "RPBE against r²SCAN": {"on_each_member's_sign": {"agree": 5, "disagree": 0}, "on_each_pair's_order": {"agree": 9, "disagree": 0, "too_close_to_tell": 1}, "mean_difference": -0.096, "mean_absolute_difference_as_percent_of_the_mean_size": 0.0, "mean_absolute_difference_in_changes_between_members_as_percent_of_their_mean_size": 6.1}, "PBEsol against r²SCAN": {"on_each_member's_sign": {"agree": 5, "disagree": 0}, "on_each_pair's_order": {"agree": 9, "disagree": 0, "too_close_to_tell": 1}, "mean_difference": -0.112, "mean_absolute_difference_as_percent_of_the_mean_size": 0.1, "mean_absolute_difference_in_changes_between_members_as_percent_of_their_mean_size": 5.6}}}, {"quantity": "shift of the named atom's line from the free molecule's, in eV", "methods_and_checks": ["Plane-wave PAW DFT in VASP 6.6.1, as the difference of total energies with and without a core hole, corrected on a surface for the hole's periodic images. Each functional takes the same structure, which r²SCAN+rVV10 in our DFT code relaxed, mostly from a learned potential's proposal. Each element's binding energies are tied to one measured line, so the functionals' agreement on their size shows little, and it's their changes between members that test them. The runs have a frozen core, and on our test molecules r²SCAN's 2p shifts of Al, Si, P and S were on average 6 to 7% larger than all-electron PySCF's, by up to 0.6 eV, and some metals' were off by as large a share or more. A small shift whose initial- and final-state parts nearly cancel can be off by a larger one. A member with unlike atoms of an element gives the sort that its note names. Unless the quantity names an element, that atom can be of another element from one member to the next, as the one that binds comes first. Outside metals each face has its own zero, its vacuum level, so a change of binding energy between faces includes that of their potentials, and spectra wouldn't show it as it stands. Members can differ in their site and coverage, and their own records have the known errors."], "members": [{"member": "MoO2Cl2", "note": "3d5/2 of Mo in Cl2MoO2, bonded to 2 O and 2 Cl, and to 2 Ru of the surface; counted from free MoO2Cl2's Mo bonded to 2 O and 2 Cl; its sort is unchecked against measurements", "r²SCAN": -5.52, "RPBE": -5.36, "PBEsol": -5.15}, {"member": "MoOCl4", "note": "3d5/2 of Mo in Cl3MoO, bonded to O and 3 Cl, and to 2 Ru of the surface; counted from free MoOCl4's Mo bonded to O and 4 Cl; its sort is unchecked against measurements", "r²SCAN": -6.08, "RPBE": -5.85, "PBEsol": -5.63}, {"member": "MoF6", "note": "3d5/2 of Mo in F5Mo, bonded to 5 F, and to Ru of the surface; counted from free MoF6's Mo bonded to 6 F; its sort is unchecked against measurements", "r²SCAN": -8.88, "RPBE": -8.43, "PBEsol": -8.2}, {"member": "Mo(CO)6", "note": "", "r²SCAN": -2.63, "RPBE": -2.62, "PBEsol": -2.51}], "agreement": {"margin": 0.1, "all methods": {"on_each_member's_sign": {"agree": 4, "disagree": 0}, "on_each_pair's_order": {"agree": 6, "disagree": 0}}, "RPBE against r²SCAN": {"on_each_member's_sign": {"agree": 4, "disagree": 0}, "on_each_pair's_order": {"agree": 6, "disagree": 0}, "mean_difference": 0.213, "mean_absolute_difference_as_percent_of_the_mean_size": 3.7, "mean_absolute_difference_in_changes_between_members_as_percent_of_their_mean_size": 7.2}, "PBEsol against r²SCAN": {"on_each_member's_sign": {"agree": 4, "disagree": 0}, "on_each_pair's_order": {"agree": 6, "disagree": 0}, "mean_difference": 0.405, "mean_absolute_difference_as_percent_of_the_mean_size": 7.0, "mean_absolute_difference_in_changes_between_members_as_percent_of_their_mean_size": 9.1}}}, {"quantity": "Cl 2p3/2 binding energy from the Fermi level, in eV", "methods_and_checks": ["Plane-wave PAW DFT in VASP 6.6.1, as the difference of total energies with and without a core hole, corrected on a surface for the hole's periodic images. Each functional takes the same structure, which r²SCAN+rVV10 in our DFT code relaxed, mostly from a learned potential's proposal. Each element's binding energies are tied to one measured line, so the functionals' agreement on their size shows little, and it's their changes between members that test them. The runs have a frozen core, and on our test molecules r²SCAN's 2p shifts of Al, Si, P and S were on average 6 to 7% larger than all-electron PySCF's, by up to 0.6 eV, and some metals' were off by as large a share or more. A small shift whose initial- and final-state parts nearly cancel can be off by a larger one. A member with unlike atoms of an element gives the sort that its note names. Unless the quantity names an element, that atom can be of another element from one member to the next, as the one that binds comes first. Outside metals each face has its own zero, its vacuum level, so a change of binding energy between faces includes that of their potentials, and spectra wouldn't show it as it stands. Members can differ in their site and coverage, and their own records have the known errors."], "members": [{"member": "MoO2Cl2", "note": "2p3/2 of Cl in Cl2MoO2, bonded to Mo, and to Ru of the surface; its sort is unchecked against measurements", "r²SCAN": 198.77, "RPBE": 198.83, "PBEsol": 198.88}, {"member": "MoOCl4", "note": "2p3/2 of Cl, bonded to Al and 2 Ru of the surface; its sort is unchecked against measurements", "r²SCAN": 198.69, "RPBE": 198.75, "PBEsol": 198.82}, {"member": "MoCl5", "note": "2p3/2 of Cl, bonded to Al and 2 Ru of the surface; its sort is unchecked against measurements", "r²SCAN": 198.96, "RPBE": 198.99, "PBEsol": 199.05}], "agreement": {"margin": 0.1, "all methods": {"on_each_member's_sign": {"agree": 3, "disagree": 0}, "on_each_pair's_order": {"agree": 2, "disagree": 0, "too_close_to_tell": 1}}, "RPBE against r²SCAN": {"on_each_member's_sign": {"agree": 3, "disagree": 0}, "on_each_pair's_order": {"agree": 2, "disagree": 0, "too_close_to_tell": 1}, "mean_difference": 0.05, "mean_absolute_difference_as_percent_of_the_mean_size": 0.0, "mean_absolute_difference_in_changes_between_members_as_percent_of_their_mean_size": 11.1}, "PBEsol against r²SCAN": {"on_each_member's_sign": {"agree": 3, "disagree": 0}, "on_each_pair's_order": {"agree": 2, "disagree": 0, "too_close_to_tell": 1}, "mean_difference": 0.11, "mean_absolute_difference_as_percent_of_the_mean_size": 0.1, "mean_absolute_difference_in_changes_between_members_as_percent_of_their_mean_size": 14.8}}}, {"quantity": "O 1s binding energy from the Fermi level, in eV", "methods_and_checks": ["Plane-wave PAW DFT in VASP 6.6.1, as the difference of total energies with and without a core hole, corrected on a surface for the hole's periodic images. Each functional takes the same structure, which r²SCAN+rVV10 in our DFT code relaxed, mostly from a learned potential's proposal. Each element's binding energies are tied to one measured line, so the functionals' agreement on their size shows little, and it's their changes between members that test them. The runs have a frozen core, and on our test molecules r²SCAN's 2p shifts of Al, Si, P and S were on average 6 to 7% larger than all-electron PySCF's, by up to 0.6 eV, and some metals' were off by as large a share or more. A small shift whose initial- and final-state parts nearly cancel can be off by a larger one. A member with unlike atoms of an element gives the sort that its note names. Unless the quantity names an element, that atom can be of another element from one member to the next, as the one that binds comes first. Outside metals each face has its own zero, its vacuum level, so a change of binding energy between faces includes that of their potentials, and spectra wouldn't show it as it stands. Members can differ in their site and coverage, and their own records have the known errors."], "members": [{"member": "MoO2Cl2", "note": "1s of O in Cl2MoO2, bonded to Mo, and to Al and 2 Ru of the surface; its sort is unchecked against measurements", "r²SCAN": 530.07, "RPBE": 530.13, "PBEsol": 530.38}, {"member": "MoOCl4", "note": "1s of O in Cl3MoO, bonded to Mo, and to Al of the surface; its sort is unchecked against measurements", "r²SCAN": 529.97, "RPBE": 530.0, "PBEsol": 530.18}, {"member": "Mo(CO)6", "note": "", "r²SCAN": 530.76, "RPBE": 530.81, "PBEsol": 530.96}], "agreement": {"margin": 0.1, "all methods": {"on_each_member's_sign": {"agree": 3, "disagree": 0}, "on_each_pair's_order": {"agree": 2, "disagree": 0, "too_close_to_tell": 1}}, "RPBE against r²SCAN": {"on_each_member's_sign": {"agree": 3, "disagree": 0}, "on_each_pair's_order": {"agree": 2, "disagree": 0, "too_close_to_tell": 1}, "mean_difference": 0.0467, "mean_absolute_difference_as_percent_of_the_mean_size": 0.0, "mean_absolute_difference_in_changes_between_members_as_percent_of_their_mean_size": 3.8}, "PBEsol against r²SCAN": {"on_each_member's_sign": {"agree": 3, "disagree": 0}, "on_each_pair's_order": {"agree": 2, "disagree": 0, "too_close_to_tell": 1}, "mean_difference": 0.24, "mean_absolute_difference_as_percent_of_the_mean_size": 0.0, "mean_absolute_difference_in_changes_between_members_as_percent_of_their_mean_size": 13.9}}}, {"quantity": "shift from the substrate's own line, of a surface atom that the species has changed, in eV", "methods_and_checks": ["Plane-wave PAW DFT in VASP 6.6.1, as the difference of total energies with and without a core hole, corrected on a surface for the hole's periodic images. Each functional takes the same structure, which r²SCAN+rVV10 in our DFT code relaxed, mostly from a learned potential's proposal. Each element's binding energies are tied to one measured line, so the functionals' agreement on their size shows little, and it's their changes between members that test them. The runs have a frozen core, and on our test molecules r²SCAN's 2p shifts of Al, Si, P and S were on average 6 to 7% larger than all-electron PySCF's, by up to 0.6 eV, and some metals' were off by as large a share or more. A small shift whose initial- and final-state parts nearly cancel can be off by a larger one. A member with unlike atoms of an element gives the sort that its note names. Unless the quantity names an element, that atom can be of another element from one member to the next, as the one that binds comes first. Outside metals each face has its own zero, its vacuum level, so a change of binding energy between faces includes that of their potentials, and spectra wouldn't show it as it stands. Members can differ in their site and coverage, and their own records have the known errors."], "members": [{"member": "MoO2Cl2", "note": "3d5/2 of surface Ru bonded to 6 Al and 4 Ru, and to O and Mo of the species; its sort is unchecked against measurements", "r²SCAN": 0.86, "RPBE": 0.81, "PBEsol": 0.79}, {"member": "MoOCl4", "note": "3d5/2 of surface Ru bonded to 6 Al and 4 Ru, and to Mo of the species; its sort is unchecked against measurements", "r²SCAN": 0.61, "RPBE": 0.58, "PBEsol": 0.57}, {"member": "MoCl5", "note": "3d5/2 of surface Ru bonded to 6 Al and 4 Ru, and to Cl and Mo of the species; its sort is unchecked against measurements", "r²SCAN": 0.1, "RPBE": 0.1, "PBEsol": 0.11}, {"member": "MoF6", "note": "3d5/2 of surface Ru bonded to 6 Al and 4 Ru, and to Mo of the species; its sort is unchecked against measurements", "r²SCAN": 0.84, "RPBE": 0.79, "PBEsol": 0.77}, {"member": "Mo(CO)6", "note": "3d5/2 of surface Ru bonded to 6 Al and 4 Ru, and to 2 C of the species; its sort is unchecked against measurements", "r²SCAN": 0.45, "RPBE": 0.43, "PBEsol": 0.43}], "agreement": {"margin": 0.1, "all methods": {"on_each_member's_sign": {"agree": 4, "disagree": 0, "too_close_to_tell": 1}, "on_each_pair's_order": {"agree": 9, "disagree": 0, "too_close_to_tell": 1}}, "RPBE against r²SCAN": {"on_each_member's_sign": {"agree": 4, "disagree": 0, "too_close_to_tell": 1}, "on_each_pair's_order": {"agree": 9, "disagree": 0, "too_close_to_tell": 1}, "mean_difference": -0.03, "mean_absolute_difference_as_percent_of_the_mean_size": 5.2, "mean_absolute_difference_in_changes_between_members_as_percent_of_their_mean_size": 6.8}, "PBEsol against r²SCAN": {"on_each_member's_sign": {"agree": 4, "disagree": 0, "too_close_to_tell": 1}, "on_each_pair's_order": {"agree": 9, "disagree": 0, "too_close_to_tell": 1}, "mean_difference": -0.038, "mean_absolute_difference_as_percent_of_the_mean_size": 7.3, "mean_absolute_difference_in_changes_between_members_as_percent_of_their_mean_size": 11.0}}}]}